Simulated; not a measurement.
{"formula": "CsGdMgSe3", "space_group": "Cmcm", "property": "Mössbauer parameters", "of": {"nucleus": "155Gd"}, "method": {"name": "r²SCAN+rVV10", "program": "dft", "known_error": "In our tests its isomer shifts missed 17 measured ones by 0.02 mm/s on average, of a range of 0.7."}, "notes": ["The parameters are for atoms at rest. Velocities are for the γ ray of 86.5 keV. The coupling is eQVzz, for the ground level's tabulated quadrupole moment Q of +1270 mb (Stone, IAEA, INDC(NDS)-0833, 2021).", "The isomer shift is against a source in SmPd₃, from the density at the nucleus by a straight line that is fitted to the measured shifts of 17 sites. Thirteen of those sites are in closely related silicides, and none is in an oxide. In our tests on three metals, Vzz was 0.4 to 1.6 times the measured one.", "Spin–orbit coupling is left out, which can move the gradients at and beside Gd. In our tests it moved some heavy elements' by next to nothing, and Bi's in Bi₂Se₃ by over half.", "The gradients are those of the magnetic state, whose order, uneven filling of the orbitals or slight distortion can give a site a gradient or an asymmetry that the structure's symmetry forbids.", "The remaining notes are on the crystal's structure and ground state.", "The gap in r²SCAN+rVV10 is typically 20 to 30% too narrow, by our tests.", "r²SCAN+rVV10 can choose the wrong magnetic order, or give one to a crystal that really has none."], "values": {"sites": {"Gd": {"isomer_shift_mm_per_s": 0.51, "quadrupole_coupling_mm_per_s": 3.48, "Vzz_1e21_V_per_m2": 7.9, "asymmetry": 0.48, "Vzz_axis": "at 82° to its shortest bond (to Se)"}}}, "structure": {"cell": {"a": 4.265, "b": 15.756, "c": 11.214}, "sites": [["Cs", "4c", 0, 0.2608, 0.25], ["Gd", "4a", 0, 0, 0], ["Mg", "4c", 0, 0.5408, 0.25], ["Se", "4c", 0, 0.9468, 0.25], ["Se", "8f", 0, 0.3804, 0.5539]], "relaxed_in": "r²SCAN+rVV10", "starting_structure": "a calculated one from the Alexandria database"}, "ground_state": {"method": "r²SCAN+rVV10", "program": "dft", "energy_above_hull_meV_per_atom": 14, "magnetic_order": "antiferromagnetic"}, "notes_on_the_results": {"notes": ["No hyperfine field is given, since in our tests at Eu and Gd its contact part was 3 to 8 times the whole measured field."]}, "run_times": {"this_property": ["r²SCAN+rVV10 single point with electric field gradients (24 atoms, 72 k-points, spin-polarised): 69 s on 16 vCPUs (AMD EPYC)."]}}